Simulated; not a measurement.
{"title": "HF turning OH into H₂O, with a second HF as the proton's relay, on hydroxylated bixbyite Y₂O₃(111), with 3.1 bridging OH per nm²", "sort": "an anion's removal by an acid", "process": "chemical etching, by neutral molecules or atoms in a vacuum, with no ions, light or solvent", "equation": "*Y + *OH + HF(g) + HF(g) → *Y–F + HF(g) + H₂O(g)", "notation": "A star marks an atom that is bound to the rest of the solid, a dot a dangling bond, and (g) one molecule or atom in the gas.", "surface": "hydroxylated bixbyite Y₂O₃(111), with 3.1 bridging OH per nm².", "molecules": ["HF, hydrogen fluoride"], "series": [{"series": "A molecule parts over two of the surface's atoms (the etchant: HF; the surface: hydroxylated bixbyite Y₂O₃(111), with 3.1 bridging OH per nm²; the atoms to which its halves are drawn: Y and OH)", "what_changes": "the proton's relay", "here": "HF"}, {"series": "A molecule parts over two of the surface's atoms (the etchant: HF; the proton's relay: HF; the atoms to which its halves are drawn: a cation and OH)", "what_changes": "the surface and its site", "here": "hydroxylated bixbyite Y₂O₃(111), with 3.1 bridging OH per nm²; Y and OH"}], "method": {"slab": "The slab was cut from the bulk crystal, with 3 trilayers, of which the lowest is held. Water was split on it, at places that were sought with the learned potential PET-MAD and ranked in r²SCAN+rVV10. Its back has the same ending, which is held too. For this record DFT relaxed all but the 49 held atoms of the slab's 138 (Y₄₈H₁₂O₇₈), in a periodic cell of 14.97 by 14.97 Å at 120° (1.94 nm²) that is 27.5 Å high.", "dft": "Plane-wave PAW DFT, with a cutoff of 570 eV (around which the plane waves fade out), the Γ point alone, Gaussian smearing of 0.01 eV and a dipole correction. Each gas is one molecule in a box, at the same cutoff. Structures were converged on r²SCAN+rVV10's own forces, to 0.03 eV/Å unless a doubt says otherwise, by our optimiser, in which a learned potential only chooses the next point. Each energy is then a single point with a search for lower electronic states, magnetic ones included. The values in HSE06-D3(BJ), rev-vdW-DF2, RPBE and ωB97M-V are such single points on r²SCAN+rVV10's structures, and not those methods' own minima or saddles. RPBE has no dispersion term, so can put a state that dispersion binds, as it does a large adsorbed molecule, far too high.", "search": "Paths were searched with the potential PET-MAD (PET-MAD-S 1.6, learned from r²SCAN without spin), with D3(BJ) added. From 8 choices of reacting atoms it relaxed 336 poses with the bonds half made, tried to climb from 48 of them to saddles, and drove the bonds from 30 other starts, and found 22 paths, repeats included. 4 of the lowest paths were then tried in DFT. The record gives one that runs downhill from the gas if there is one, and otherwise the lowest, preferring those without side reactions. Each saddle has a negative curvature in DFT, and was followed down on both sides. A lower path, or another reaction altogether, may exist. Any barrier between the gas and the path's start wasn't searched for in DFT. Beside those counts, a second search from 40 new starts, with another learned potential, offered DFT two further paths. The lowest product was also sought by a second search, from new starts.", "zero_point_terms": "They are harmonic, from the vibrations of 9 atoms at and around the reacting bonds, with all the others held.", "warnings": "The optimiser's points go through the program's interface for dynamics, which can warn of a trajectory's energy whenever the search jumps to an unrelated structure. A real change of electronic state at a given structure shows against its single point, and is then listed as a doubt."}, "known_errors": ["This sort of step hasn't been checked against measurements. Where 17 saddles from the same search were set against experiments, mostly for small molecules on silicon and metals, r²SCAN+rVV10's energy from the gas was off by 0.38 eV on average (70% of their mean size), and too low in 16.", "In a random 44 steps with a whole barrier, a harder search from another seed moved that by a mean 0.04 eV (3%), and lowered no highest saddle by over 0.05 eV, but in two it found only a barrier 0.3 or 0.5 eV (5 or 48%) higher. Of eight with a partial or stray path, it lowered one by 1.05 eV (75% of those barriers' mean). Of 11 with no barrier, it gave a saddle in one. ", "Energies are electronic ones, extrapolated to no smearing, with no zero-point, thermal or entropy terms and no spin–orbit coupling. They hold for this slab and coverage, and the slab's size wasn't varied for this case."], "doubts": ["Some of these results are doubtful; see the notes after them."], "reacting_bonds": {"mechanism_searched": "The molecule's F goes to Y. Its H goes to OH, which leaves as H₂O. The proton goes by way of a second HF, which takes it and gives up one of its own.", "site_and_mechanism": "over two bonded atoms", "bonds_to_form": ["Y115–F139", "F141–H140", "O131–H142"], "bonds_to_break": ["F139–H140", "F141–H142"], "bonds_free_to_break_or_stay": ["O131–Y103", "O131–Y110", "O131–Y115"]}, "outcome": "One saddle was found on the path. The step's largest rise is from the path's start to the products apart. The path's end is barely a minimum, and would hardly last. Once what leaves is taken away, F139 moves by 1.5 Å and bonds to Y110 and Y103. No path with both motions was calculated, and one may rise higher.", "values": [{"quantity": "barrier, for a later part of the step", "definition": "The energy of the saddle less that of the path's start.", "eV": {"r²SCAN+rVV10": 0.12, "HSE06-D3(BJ)": 0.13, "rev-vdW-DF2": 0.12, "RPBE": 0.11, "ωB97M-V": 0.1}, "agreement": "The slab's 4 methods with dispersion span 0.03 eV, or 25% of r²SCAN+rVV10's value.", "zero_point_term_to_add_eV": {"r²SCAN+rVV10": -0.01}}, {"quantity": "saddle's energy from the gas, for a later part of the step", "definition": "The energy of the saddle less that of the reactants apart. It's negative where the saddle lies below the gas's level.", "eV": {"r²SCAN+rVV10": -2.49, "HSE06-D3(BJ)": -2.41, "rev-vdW-DF2": -2.24, "RPBE": -1.63, "ωB97M-V": -2.32}, "agreement": "The slab's 4 methods with dispersion agree on the sign, and span 0.25 eV, or 10% of r²SCAN+rVV10's value. RPBE, without dispersion, has the same sign as r²SCAN+rVV10.", "zero_point_term_to_add_eV": {"r²SCAN+rVV10": 0.18}}, {"quantity": "reverse barrier, for a part of the step", "definition": "The energy of the saddle less that of the path's end.", "eV": {"r²SCAN+rVV10": 0.03, "HSE06-D3(BJ)": 0.02, "rev-vdW-DF2": 0.02, "RPBE": 0.03, "ωB97M-V": 0.01}, "agreement": "The slab's 4 methods with dispersion span 0.02 eV.", "zero_point_term_to_add_eV": {"r²SCAN+rVV10": -0.02}}, {"quantity": "largest rise", "definition": "Each method's own largest rise from one state to a later one, between the reactants and the products, among the states that it calculated. In r²SCAN+rVV10 it's from the path's start to the products apart.", "eV": {"r²SCAN+rVV10": 1.97, "HSE06-D3(BJ)": 1.94, "rev-vdW-DF2": 1.76, "RPBE": 1.05, "ωB97M-V": 1.81}, "agreement": "The slab's 4 methods with dispersion span 0.21 eV, or 11% of r²SCAN+rVV10's value.", "zero_point_term_to_add_eV": {"r²SCAN+rVV10": -0.17}}, {"quantity": "reaction energy", "definition": "The energy of the products apart less that of the reactants apart. It's negative where the step releases energy. The surface after was relaxed from this path's end, and may not be in its lowest form.", "eV": {"r²SCAN+rVV10": -0.64, "HSE06-D3(BJ)": -0.6, "rev-vdW-DF2": -0.61, "RPBE": -0.69, "ωB97M-V": -0.6}, "agreement": "The slab's 4 methods with dispersion agree on the sign, and span 0.04 eV, or 6% of r²SCAN+rVV10's value. RPBE, without dispersion, has the same sign as r²SCAN+rVV10.", "zero_point_term_to_add_eV": {"r²SCAN+rVV10": 0.02}}, {"quantity": "reaction energy before anything leaves", "definition": "The energy of the path's end less that of the reactants apart.", "eV": {"r²SCAN+rVV10": -2.52, "HSE06-D3(BJ)": -2.44, "rev-vdW-DF2": -2.27, "RPBE": -1.66, "ωB97M-V": -2.33}, "agreement": "The slab's 4 methods with dispersion agree on the sign, and span 0.25 eV, or 10% of r²SCAN+rVV10's value. RPBE, without dispersion, has the same sign as r²SCAN+rVV10.", "zero_point_term_to_add_eV": {"r²SCAN+rVV10": 0.19}}, {"quantity": "desorption energy of what leaves", "definition": "The energy of the products apart less that of the path's end. It includes the surface's relaxation afterwards, and no barrier to it was searched for.", "eV": {"r²SCAN+rVV10": 1.88, "HSE06-D3(BJ)": 1.84, "rev-vdW-DF2": 1.66, "RPBE": 0.96, "ωB97M-V": 1.73}, "agreement": "The slab's 4 methods with dispersion agree on the sign, and span 0.22 eV, or 12% of r²SCAN+rVV10's value. RPBE, without dispersion, has the same sign as r²SCAN+rVV10.", "zero_point_term_to_add_eV": {"r²SCAN+rVV10": -0.17}}], "notes": ["A separate search over sites and conformers found no product of this equation alone that lies more than 0.05 eV below this path's.", "In the potential, 5 of the 22 paths that were found reached the product with no saddle."], "states": {"about": "All of these are r²SCAN+rVV10's, unless a key names another method. An atom's number is its place in the cell, and a bonded neighbour is any atom within about 1.3 times the sum of the covalent radii, which at a saddle can be a mere contact. Energies count from the surface before the step, with any arriving gas far away. An imaginary wavenumber is from DFT's curvature along a direction that the optimiser's model gave, so its size is a lower limit. Stiff vibrations are the harmonic ones above 1300 cm⁻¹, of the atoms around the reacting bonds alone. A slab's gap and edges are those of the whole thin slab at its k-points, surface states and underside included, so they aren't the material's own. Where a molecule has no bound empty level, its LUMO is a state of its box. The dipole is the whole cell's, and is positive where its positive end is on top.", "in_order": [{"state": "the surface before the step", "is": "a minimum", "lengths_Å": {"O131–Y103": 2.8, "O131–Y110": 2.5, "O131–Y115": 2.41}, "stiff_vibrations_per_cm": [3836], "bonded_neighbours_Å": {"Y103": "O99 2.23, O78 2.25, O121 2.25, O93 2.26, O100 2.28, O131 2.80", "Y110": "O123 2.22, O86 2.27, O118 2.31, O97 2.31, O99 2.33, O131 2.50", "Y115": "O97 2.15, O126 2.23, O93 2.23, O91 2.34, O131 2.41, O127 2.47", "O131": "H137 0.96, Y115 2.41, Y110 2.50, Y103 2.80"}, "bader_charges_e": {"Y103": 2.21, "Y110": 2.24, "Y115": 2.24, "O131": -1.35}, "gap_eV": {"r²SCAN+rVV10": 3.87, "HSE06-D3(BJ)": 4.67}, "band_edges_from_the_vacuum_eV": {"r²SCAN+rVV10": {"highest_filled": -5.13, "lowest_empty": -1.26}, "HSE06-D3(BJ)": {"highest_filled": -5.8, "lowest_empty": -1.14}}, "dipole_e_Å": 0.03}, {"state": "the first arriving gas", "is": "a molecule of HF", "lengths_Å": {"F139–H140": 0.92}, "stiff_vibrations_per_cm": [4095], "bonded_neighbours_Å": {"F139": "H140 0.92", "H140": "F139 0.92"}, "bader_charges_e": {"F139": -0.72, "H140": 0.72}, "homo_lumo_gap_eV": {"r²SCAN+rVV10": 9.73, "HSE06-D3(BJ)": 10.74}}, {"state": "the second arriving gas", "is": "a molecule of HF", "lengths_Å": {"F141–H142": 0.92}, "stiff_vibrations_per_cm": [4095], "bonded_neighbours_Å": {"F141": "H142 0.92", "H142": "F141 0.92"}, "bader_charges_e": {"F141": -0.72, "H142": 0.72}, "homo_lumo_gap_eV": {"r²SCAN+rVV10": 9.73, "HSE06-D3(BJ)": 10.74}}, {"state": "the path's start", "is": "a minimum", "energy_eV": -2.61, "lengths_Å": {"Y115–F139": 2.27, "F141–H140": 1.05, "O131–H142": 0.99, "F139–H140": 1.26, "F141–H142": 4.2, "O131–Y103": 4.84, "O131–Y110": 2.45, "O131–Y115": 4.06}, "stiff_vibrations_per_cm": [1622, 2017, 3340, 3653], "bonded_neighbours_Å": {"Y103": "O100 2.23, O121 2.24, O99 2.28, O78 2.28, O93 2.28, F141 2.34", "Y110": "O123 2.16, O86 2.24, O99 2.29, O97 2.31, O118 2.39, O131 2.45", "Y115": "O97 2.18, O126 2.22, O93 2.25, O91 2.27, O127 2.46, F139 2.27", "O131": "H137 0.97, H142 0.99, Y110 2.45", "F139": "H140 1.26, Y115 2.27", "H140": "F141 1.05, F139 1.26", "F141": "H140 1.05, Y103 2.34", "H142": "O131 0.99"}, "bader_charges_e": {"Y103": 2.23, "Y110": 2.23, "Y115": 2.24, "O131": -1.26, "F139": -0.81, "H140": 0.74, "F141": -0.8, "H142": 0.61, "sum over the atoms from the gas": -0.26}, "gap_eV": {"r²SCAN+rVV10": 3.94, "HSE06-D3(BJ)": 4.73}, "dipole_e_Å": -0.42, "other_bonds_since_the_reactants": "Y103–F141 formed"}, {"state": "the saddle", "is": "a saddle", "energy_eV": -2.49, "lengths_Å": {"Y115–F139": 2.3, "F141–H140": 1.02, "O131–H142": 0.96, "F139–H140": 1.3, "F141–H142": 3.54, "O131–Y103": 4.48, "O131–Y110": 2.42, "O131–Y115": 3.92}, "angles_deg": {"H140–F139–Y115": 115, "O131–Y115–F139": 39, "F139–H140–F141": 173, "H142–F141–H140": 65, "F141–H142–O131": 53, "Y103–O131–H142": 133, "Y110–O131–H142": 128, "Y115–O131–H142": 157}, "imaginary_wavenumber_per_cm": 212, "stiff_vibrations_per_cm": [1599, 2253, 3494, 3904], "bonded_neighbours_Å": {"Y103": "O100 2.22, O121 2.25, O78 2.27, O99 2.27, O93 2.28, F141 2.36", "Y110": "O123 2.18, O86 2.25, O118 2.28, O97 2.30, O99 2.35, O131 2.42", "Y115": "O97 2.18, O126 2.21, O93 2.25, O91 2.27, O127 2.46, F139 2.30", "O131": "H142 0.96, H137 0.98, Y110 2.42", "F139": "Y115 2.30", "H140": "F141 1.02", "F141": "H140 1.02, Y103 2.36", "H142": "O131 0.96"}, "bader_charges_e": {"Y103": 2.22, "Y110": 2.24, "Y115": 2.23, "O131": -1.25, "F139": -0.81, "H140": 0.74, "F141": -0.8, "H142": 0.6}, "gap_eV": {"r²SCAN+rVV10": 3.92, "HSE06-D3(BJ)": 4.71}, "dipole_e_Å": -0.06}, {"state": "the path's end", "is": "a minimum", "energy_eV": -2.52, "lengths_Å": {"Y115–F139": 2.3, "F141–H140": 1.03, "O131–H142": 0.96, "F139–H140": 1.28, "F141–H142": 2.75, "O131–Y103": 4.47, "O131–Y110": 2.44, "O131–Y115": 4.04}, "stiff_vibrations_per_cm": [1657, 2134, 3498, 3851], "bonded_neighbours_Å": {"Y103": "O100 2.22, O121 2.25, O78 2.27, O99 2.27, O93 2.28, F141 2.37", "Y110": "O123 2.18, O86 2.25, O118 2.27, O97 2.30, O99 2.36, O131 2.44", "Y115": "O97 2.18, O126 2.21, O93 2.25, O91 2.27, O127 2.46, F139 2.30", "O131": "H142 0.96, H137 0.98, Y110 2.44", "F139": "Y115 2.30", "H140": "F141 1.03", "F141": "H140 1.03, Y103 2.37", "H142": "O131 0.96"}, "bader_charges_e": {"Y103": 2.22, "Y110": 2.23, "Y115": 2.24, "O131": -1.23, "F139": -0.81, "H140": 0.74, "F141": -0.81, "H142": 0.59}, "gap_eV": {"r²SCAN+rVV10": 3.92, "HSE06-D3(BJ)": 4.71}, "dipole_e_Å": -0.2, "other_bonds_since_the_reactants": "Y103–F141 formed"}, {"state": "the surface after the step", "is": "a minimum", "lengths_Å": {"Y115–F139": 2.35}, "bonded_neighbours_Å": {"Y103": "O99 2.23, O78 2.24, O121 2.25, O93 2.26, O100 2.26, F139 2.84", "Y110": "O123 2.22, O86 2.27, O118 2.31, O97 2.32, O99 2.33, F139 2.41", "Y115": "O97 2.15, O126 2.23, O93 2.24, O91 2.34, O127 2.47, F139 2.35", "F139": "Y115 2.35, Y110 2.41, Y103 2.84"}, "bader_charges_e": {"Y103": 2.21, "Y110": 2.25, "Y115": 2.25, "F139": -0.86}, "gap_eV": {"r²SCAN+rVV10": 3.91, "HSE06-D3(BJ)": 4.7}, "band_edges_from_the_vacuum_eV": {"r²SCAN+rVV10": {"highest_filled": -5.29, "lowest_empty": -1.39}, "HSE06-D3(BJ)": {"highest_filled": -5.97, "lowest_empty": -1.27}}, "dipole_e_Å": -0.14, "other_bonds_since_the_reactants": "Y103–F139 and Y110–F139 formed"}, {"state": "the first leaving gas", "is": "a molecule of HF", "lengths_Å": {"F141–H140": 0.92}, "stiff_vibrations_per_cm": [4093], "bonded_neighbours_Å": {"H140": "F141 0.92", "F141": "H140 0.92"}, "bader_charges_e": {"H140": 0.72, "F141": -0.72}, "homo_lumo_gap_eV": {"r²SCAN+rVV10": 9.73, "HSE06-D3(BJ)": 10.74}}, {"state": "the second leaving gas", "is": "a molecule of H₂O", "lengths_Å": {"O131–H142": 0.96}, "stiff_vibrations_per_cm": [1642, 3810, 3912], "bonded_neighbours_Å": {"O131": "H142 0.96, H137 0.96", "H142": "O131 0.96"}, "bader_charges_e": {"O131": -1.14, "H142": 0.57}, "homo_lumo_gap_eV": {"r²SCAN+rVV10": 7.22, "HSE06-D3(BJ)": 7.97}}]}, "structures": {"about": "Positions in Å of the reacting groups and the atoms that hold them, with the vacuum along +z. The minima and saddles are r²SCAN+rVV10's. The slab is periodic in its plane, so two bonded atoms may be printed a cell apart.", "the path's start": "O78 1.96 9.50 11.89; O86 -0.32 13.03 12.16; O91 5.73 13.85 13.33; O93 3.72 11.14 13.59; O97 2.00 13.73 13.70; O99 0.23 10.71 13.91; O100 1.65 7.42 13.84; Y103 2.18 9.56 14.16; Y110 -0.05 12.93 14.39; Y115 3.94 13.17 14.54; O118 -0.16 15.23 14.99; O121 4.06 8.51 14.79; O123 -2.02 12.14 14.84; O126 3.89 15.33 15.02; O127 5.81 11.91 15.52; O131 0.52 13.31 16.74; H137 1.47 13.24 16.94; F139 3.10 12.47 16.54; H140 2.55 11.34 16.49; F141 2.06 10.43 16.33; H142 0.32 14.24 16.50", "the saddle": "O78 1.96 9.50 11.89; O86 -0.32 13.04 12.16; O91 5.73 13.84 13.33; O93 3.72 11.13 13.60; O97 2.01 13.71 13.71; O99 0.24 10.72 13.91; O100 1.65 7.41 13.83; Y103 2.18 9.55 14.15; Y110 -0.07 13.00 14.40; Y115 3.95 13.16 14.55; O118 -0.19 15.23 14.84; O121 4.07 8.50 14.77; O123 -2.02 12.15 14.88; O126 3.89 15.32 15.04; O127 5.83 11.90 15.52; O131 0.68 12.91 16.70; H137 1.62 12.78 16.93; F139 3.18 12.34 16.56; H140 2.67 11.15 16.52; F141 2.18 10.25 16.41; H142 0.15 12.95 17.49", "the path's end": "O78 1.96 9.50 11.89; O86 -0.32 13.04 12.16; O91 5.73 13.84 13.33; O93 3.72 11.13 13.60; O97 2.01 13.71 13.72; O99 0.24 10.72 13.92; O100 1.64 7.42 13.83; Y103 2.17 9.55 14.15; Y110 -0.07 13.01 14.40; Y115 3.95 13.16 14.55; O118 -0.18 15.23 14.84; O121 4.06 8.51 14.78; O123 -2.01 12.13 14.89; O126 3.89 15.32 15.04; O127 5.82 11.90 15.52; O131 0.57 12.81 16.74; H137 1.53 12.73 16.88; F139 3.15 12.34 16.54; H140 2.65 11.16 16.50; F141 2.13 10.27 16.41; H142 0.18 12.05 17.18"}, "notes_on_the_results": {"doubts": ["At the path's start F139–H140 and F141–H142 parted already. No saddle was located for that, and one may lie higher.", "One of the potential's lowest adsorbed complexes reacted as DFT relaxed it, by this step or another, so there may be a way with no barrier.", "By the path's start O131 has already moved by over 1 Å, with Y103–O131 and Y115–O131 parted. No saddle was located for that, and one may lie higher.", "At the saddle none of the step's own bonds is clearly forming or breaking: each is either well beyond a bond's length or little changed by the unstable mode, in which H142 moves most. So it's either a very loose saddle or that of another motion on the way, such as a group's turning. Values that rest on it are this path's, and a better path may lie lower."]}, "run_times": ["search for the step's paths with the learned potential PET-MAD and D3(BJ), 2 runs (142 atoms): 5,101 to 7,519 s each on 16 vCPUs (Intel Xeon).", "starts for a second search with the learned potential PET-MAD and D3(BJ), 2 runs (142 atoms): 361 to 524 s each on 8 vCPUs (AMD EPYC).", "searches for saddles and their ends with a learned potential, and not DFT, 2 runs (142 atoms): 69 to 144 s each on one shared H100.", "single points on a second search's paths with the learned potential PET-MAD and D3(BJ), 2 runs (142 atoms): 91 to 248 s each on 4 vCPUs (AMD EPYC, Intel Xeon).", "r²SCAN+rVV10 relaxation, with the learned potential PET-MAD choosing the steps, 11 runs (137 to 142 atoms): 58 to 260 s each on 16 vCPUs (AMD EPYC, AMD EPYC 9755, Intel Xeon, Intel Xeon 6975P-C).", "r²SCAN+rVV10 single point, with a search for lower electronic states, 14 runs (137 to 142 atoms): 128 to 436 s each on 16 vCPUs (AMD EPYC, AMD EPYC 9755, Intel Xeon, Intel Xeon 6975P-C).", "r²SCAN+rVV10 relaxation of a molecule in the DFT code, with the learned potential PET-MAD choosing the steps, 5 runs (2 to 3 atoms): 11 to 20 s each on 8 vCPUs (AMD EPYC, AMD EPYC 9755).", "r²SCAN+rVV10 single point of a molecule in the DFT code, with a search for lower electronic states, 5 runs (2 to 3 atoms): 17 to 32 s each on 8 vCPUs (AMD EPYC, AMD EPYC 9755, Intel Xeon 6975P-C).", "r²SCAN+rVV10 search for saddles and their ends in the DFT code, with the learned potential PET-MAD choosing the steps, 2 runs (142 atoms): 3,972 to 21,649 s each on 16 vCPUs (Intel Xeon).", "search for the lowest product with the learned potential PET-MAD and D3(BJ), 2 runs (140 to 142 atoms): 268 to 345 s each on 16 vCPUs (AMD EPYC, Intel Xeon).", "first guesses at the step's saddles with the learned potential PET-MAD and D3(BJ) (140 atoms): 297 s on 16 vCPUs (Intel Xeon).", "relaxations with a learned potential, and not DFT (137 atoms): 26 s on one shared H100.", "checks of the proposed structures with the learned potential PET-MAD and D3(BJ) (140 atoms): 40 s on 8 vCPUs (Intel Xeon).", "relaxations with the learned potential PET-MAD and D3(BJ) (137 atoms): 40 s on 8 vCPUs (Intel Xeon).", "rev-vdW-DF2 single point of a molecule in the DFT code, with a search for lower electronic states, 5 runs (2 to 3 atoms): 9 to 18 s each on 8 vCPUs (AMD EPYC, AMD EPYC 9755).", "RPBE single point of a molecule in the DFT code, with a search for lower electronic states, 5 runs (2 to 3 atoms): 5 to 6 s each on 8 vCPUs (AMD EPYC, AMD EPYC 9755).", "HSE06-D3(BJ) single point of a molecule in the DFT code, with a search for lower electronic states, 5 runs (2 to 3 atoms): 12 to 20 s each on 8 vCPUs (AMD EPYC, AMD EPYC 9755).", "ωB97M-V single point of a molecule in the DFT code, with a search for lower electronic states, 5 runs (2 to 3 atoms): 30 to 67 s each on 8 vCPUs (AMD EPYC, AMD EPYC 9755).", "rev-vdW-DF2 single point, with a search for lower electronic states, 2 runs (137 to 138 atoms): 77 to 122 s each on 16 vCPUs (AMD EPYC, Intel Xeon 6975P-C).", "RPBE single point, with a search for lower electronic states, 2 runs (137 to 138 atoms): 94 to 126 s each on 16 vCPUs (Intel Xeon, Intel Xeon 6975P-C).", "HSE06-D3(BJ) single point, with a search for lower electronic states, 2 runs (137 to 138 atoms): 27 to 35 s each on one H100.", "ωB97M-V single point, with a search for lower electronic states, 2 runs (137 to 138 atoms): 70 to 71 s each on one H100.", "r²SCAN+rVV10 force constants by finite differences in the DFT code, 7 runs (137 to 142 atoms): 436 to 1,317 s each on 16 vCPUs (AMD EPYC, AMD EPYC 9755, Intel Xeon, Intel Xeon 6975P-C).", "r²SCAN+rVV10 force constants by finite differences in the DFT code, 5 runs (2 to 3 atoms): 25 to 56 s each on 8 vCPUs (AMD EPYC, AMD EPYC 9755).", "rev-vdW-DF2 single points on 4 structures in the DFT code, with a search for lower electronic states (142 atoms): 486 s on 16 vCPUs (Intel Xeon).", "RPBE single points on 4 structures in the DFT code, with a search for lower electronic states (142 atoms): 216 s on 16 vCPUs (AMD EPYC).", "HSE06-D3(BJ) single points on 4 structures in the DFT code, with a search for lower electronic states (142 atoms): 91 s on one H100.", "ωB97M-V single points on 4 structures in the DFT code, with a search for lower electronic states (142 atoms): 287 s on one H100."]}